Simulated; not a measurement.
{"formula": "La2Pd4Zn3In", "space_group": "P-4m2", "property": "relaxed structure and formation energy", "method": {"name": "r²SCAN", "program": "dft", "known_error": "On alloys and other crystals with few anions or none in our tests, it missed measured formation enthalpies by 0.05 eV per atom and volumes by 1.5% on average. Its competing phases and elements may have used any of our builds. Put on one zero, their energies agreed within 0.13 meV per atom in nine of ten, but about one magnetic run in fifty ended in another state."}, "notes": ["A learned potential took the relaxation's first steps, and DFT finished it. No distortion of lower symmetry was looked for, except any that an order of spins or orbitals brings, so the crystal may be unstable against one.", "The hull is built from a list of measured and predicted phases of these elements, in the same method. Most of those were relaxed by a learned potential and then loosely by DFT, which in a few left the potential's cell as it was.", "In our tests the cohesive energies of 22 transition metals missed by 0.4 eV per atom on average, and a compound carries its elements' errors in proportion.", "The states at the Fermi level are averaged over about 0.1 eV.", "A label such as Pd1 counts that element's sites, in the structure's order.", "Our list of phases has no other structure of this formula, so none was compared."], "structure": {"cell": {"a": 4.281, "c": 10.958}, "sites": [["La", "2g", 0, 0.5, 0.2402], ["Pd", "1a", 0, 0, 0], ["Pd", "1b", 0.5, 0.5, 0], ["Pd", "2g", 0, 0.5, 0.6484], ["Zn", "1c", 0.5, 0.5, 0.5], ["Zn", "2g", 0, 0.5, 0.8774], ["In", "1d", 0, 0, 0.5]], "relaxed_in": "r²SCAN", "before_relaxation": {"source": "a calculated one from the Alexandria database", "space_group": "P-4m2", "cell": {"a": 4.318, "c": 11.016}, "sites": [["La", "2g", 0, 0.5, 0.2375], ["Pd", "1a", 0, 0, 0], ["Pd", "1b", 0.5, 0.5, 0], ["Pd", "2g", 0, 0.5, 0.6478], ["Zn", "1c", 0.5, 0.5, 0.5], ["Zn", "2g", 0, 0.5, 0.8756], ["In", "1d", 0, 0, 0.5]]}}, "values": {"formation_energy_eV_per_atom": -0.688, "energy_above_hull_meV_per_atom": 46, "cohesive_energy_eV_per_atom": 3.8, "band_gap_eV": 0.0, "states_at_fermi_level_per_eV_per_atom": 0.49, "unenhanced_sommerfeld_coefficient_mJ_per_K2_per_mol_of_atoms": 1.15, "density_g_per_cm3": 8.39, "volume_Å3_per_atom": 20.08, "magnetic_order": "none", "dimensions_of_bonding": 3, "is_polar": false, "nearest_neighbours_Å": {"Pd–Zn": 2.51, "Pd–In": 2.69, "La–Pd": 3.26}, "neighbours": {"La": "8 Pd (4 at 3.26 and 4 at 3.39 Å), 6 Zn (4 at 3.29 and 2 at 3.56 Å) and 2 In at 3.56 Å", "Pd1 and Pd2": "4 Zn at 2.53 Å, 4 Pd at 3.03 Å and 4 La at 3.39 Å [distorted cuboctahedron]", "Pd3": "3 Zn (1 at 2.51 and 2 at 2.69 Å), 2 In at 2.69 Å and 4 La at 3.26 Å", "Zn1": "4 Pd at 2.69 Å, 4 In at 3.03 Å and 4 La at 3.56 Å [distorted cuboctahedron]", "Zn2": "5 Pd (1 at 2.51 and 4 at 2.53 Å) and 4 La at 3.29 Å", "In": "4 Pd at 2.69 Å, 4 Zn at 3.03 Å and 4 La at 3.56 Å [distorted cuboctahedron]"}, "lowest_mixture_of_other_formulas": [{"formula": "LaPd2Zn3", "space_group": "P6/mmm", "share_of_atoms": 0.36, "formation_energy_eV_per_atom": -0.64, "structure_is_by_analogy": true}, {"formula": "LaPdIn", "space_group": "P-62m", "share_of_atoms": 0.3, "formation_energy_eV_per_atom": -0.886, "structure_is_from": "OQMD"}, {"formula": "PdZn", "space_group": "P4/mmm", "share_of_atoms": 0.187, "formation_energy_eV_per_atom": -0.596, "structure_is_from": "the Materials Project"}, {"formula": "La6Pd13Zn4", "space_group": "Im-3m", "share_of_atoms": 0.153, "formation_energy_eV_per_atom": -0.825, "structure_is_from": "the Materials Project"}], "energy_above_that_mixture_meV_per_atom": 46}, "notes_on_the_results": {"notes": ["The formation energy is relative to double hcp La, fcc Pd (ferromagnetic in r²SCAN, unlike the real metal; the moments lower that metal by about 10 meV per Pd atom), hcp Zn and tetragonal In.", "No lower state came from starting with parallel or opposed spins."]}, "run_times": {"relaxation_and_ground_state": ["The learned potential PET-MAD, first guess at the structure, which DFT may not use (10 atoms): 14 s on 4 vCPUs (AMD EPYC).", "r²SCAN single point, 8 runs (10 atoms): from 12 s (192 k-points, light settings) to 38 s (192 k-points, spin-polarised, light settings) on 4 vCPUs (AMD EPYC), summing to 3.0 min.", "r²SCAN single point, 4 runs (20 atoms, spin-polarised, light settings): from 17 s (98 k-points) to 30 s (96 k-points) on 16 vCPUs (AMD EPYC), summing to 89 s.", "r²SCAN relaxation (10 atoms, 196 k-points, 6 steps): 23 s on 16 vCPUs (AMD EPYC).", "r²SCAN single point with band energies (10 atoms, 256 k-points, bands at 121 k-points): 16 s on 16 vCPUs (Intel Xeon).", "Together these used 47 vCPU-minutes."]}}